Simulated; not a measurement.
{"formula": "C6H2KN3O7", "space_group": "P2_1/m", "property": "electric field gradients and quadrupole couplings", "method": {"name": "r²SCAN+rVV10", "program": "dft", "known_error": "In our tests on 74 crystals, 83 quadrupole couplings of various elements lay typically 10% from the measured ones, and within 25% four times in five, though small ones can be far off."}, "notes": ["The gradients are for atoms at rest. Vzz is the tensor's principal value of largest size. A coupling is the size of eQVzz/h, for the isotope's tabulated quadrupole moment Q (Stone, IAEA, INDC(NDS)-0833, 2021). A site's number counts its element's sites in the structure's order.", "Our tests had no ²H, and no ¹⁴N in a molecule. Where water or a CH₃, NH₃ or NH₄ group turns, a measured coupling is an average, and can be far smaller.", "The remaining notes are on the crystal's structure and ground state.", "The gap in r²SCAN+rVV10 is typically 20 to 30% too narrow, by our tests."], "caution": "Some of these results are doubtful; see the notes after them.", "values": {"sites": {"K": {"Vzz_1e21_V_per_m2": 1.69, "asymmetry": 0.19, "isotope": "39K", "quadrupole_coupling_size_MHz": 2.46, "highest_NQR_line_MHz": 1.24}, "C1": {"Vzz_1e21_V_per_m2": 2.65, "asymmetry": 0.58}, "C2": {"Vzz_1e21_V_per_m2": 3.22, "asymmetry": 0.01}, "C3": {"Vzz_1e21_V_per_m2": 4.11, "asymmetry": 0.23}, "C4": {"Vzz_1e21_V_per_m2": 2.69, "asymmetry": 0.62}, "O1": {"Vzz_1e21_V_per_m2": -17.3, "asymmetry": 0.16, "isotope": "17O", "quadrupole_coupling_size_MHz": 10.7, "highest_NQR_line_MHz": 3.19}, "O2": {"Vzz_1e21_V_per_m2": -21.5, "asymmetry": 0.79, "isotope": "17O", "quadrupole_coupling_size_MHz": 13.3, "highest_NQR_line_MHz": 3.65}, "O3": {"Vzz_1e21_V_per_m2": -22.5, "asymmetry": 0.67, "isotope": "17O", "quadrupole_coupling_size_MHz": 13.9, "highest_NQR_line_MHz": 3.9}, "O4": {"Vzz_1e21_V_per_m2": -21.2, "asymmetry": 0.8, "isotope": "17O", "quadrupole_coupling_size_MHz": 13.1, "highest_NQR_line_MHz": 3.59}, "N1": {"Vzz_1e21_V_per_m2": -2.1, "asymmetry": 0.45, "Vzz_axis": "at 61° to its shortest bond (to O)", "isotope": "14N", "quadrupole_coupling_size_MHz": 1.04, "highest_NQR_line_MHz": 0.894}, "N2": {"Vzz_1e21_V_per_m2": -2.0, "asymmetry": 0.45, "Vzz_axis": "at 59° to its shortest bond (to O)", "isotope": "14N", "quadrupole_coupling_size_MHz": 0.99, "highest_NQR_line_MHz": 0.853}, "H": {"Vzz_1e21_V_per_m2": 2.76, "asymmetry": 0.01, "isotope": "2H", "quadrupole_coupling_size_MHz": 0.191, "highest_NQR_line_MHz": 0.144}}}, "structure": {"cell": {"a": 4.271, "b": 10.503, "c": 9.555, "beta": 100.42}, "sites": [["K", "2e", 0.0406, 0.25, 0.3589], ["C", "2e", 0.2482, 0.25, 0.9032], ["C", "2e", 0.5651, 0.25, 0.6635], ["C", "4f", 0.3314, 0.1342, 0.8488], ["C", "4f", 0.4911, 0.1342, 0.7365], ["O", "2e", 0.661, 0.25, 0.5491], ["O", "4f", 0.0049, 0.1468, 0.0662], ["O", "4f", 0.2099, 0.5073, 0.3854], ["O", "4f", 0.4549, 0.5841, 0.7266], ["N", "2e", 0.0769, 0.25, 0.0187], ["N", "4f", 0.4177, 0.512, 0.3117], ["H", "4f", 0.2728, 0.0452, 0.895]], "relaxed_in": "r²SCAN+rVV10", "starting_structure": "a measured one from the Crystallography Open Database"}, "ground_state": {"method": "r²SCAN+rVV10", "program": "dft", "energy_above_hull_meV_per_atom": 652, "magnetic_order": "none"}, "notes_on_the_results": {"notes": ["By Löwdin's projections, N1's p orbital along the axis of Vzz holds 1.13 electrons, and the two across it 1.07 each on average; N2's p orbital along the axis of Vzz holds 1.13 electrons, and the two across it 1.06 each on average. These counts move charge from anions to cations, so they compare only between sites with like neighbours, and to about 0.03 electron. In our tests an imbalance of under 0.2 electron followed the gradient poorly.", "Where the asymmetry is near 1, Vzz's sign and axis say little.", "The remaining notes are on the crystal's structure and ground state.", "Its volume ends 7% smaller and its cell's c ends 7% shorter than in the measured structure from which it began."]}, "run_times": {"this_property": ["r²SCAN+rVV10 single point with electric field gradients (38 atoms, 96 k-points): 15 s on 16 vCPUs (AMD EPYC).", "r²SCAN+rVV10 single point (38 atoms, 96 k-points): 26 s on 16 vCPUs (AMD EPYC).", "Together these used 11 vCPU-minutes."]}}